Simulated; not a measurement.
{"formula": "RhPdBi4", "space_group": "P4/mmm", "property": "relaxed structure and formation energy", "method": {"name": "r²SCAN+rVV10", "program": "dft"}, "notes": ["A learned potential took the relaxation's first steps, and DFT finished it. No distortion of lower symmetry was looked for, except any that an order of spins or orbitals brings, so the crystal may be unstable against one.", "The values with spin–orbit coupling rest on a further run, with no atom moved. All the others leave it out. In our tests on four compounds of Pb, formation energies lay 0.12 eV per atom below measured enthalpies on average without the coupling, and 0.03 below with it.", "The hull is built from a list of measured and predicted phases of these elements, in the same method. Most of those were relaxed by a learned potential and then loosely by DFT, which in a few left the potential's cell as it was.", "In our tests the cohesive energies of 22 transition metals missed by 0.4 eV per atom on average, and a compound carries its elements' errors in proportion.", "Without spin–orbit coupling, which lowers free atoms of Tl, Pb, Bi and Po, the cohesive energy is too high.", "The states at the Fermi level are averaged over about 0.1 eV.", "The formation energy is relative to fcc Rh, fcc Pd (ferromagnetic in r²SCAN+rVV10, unlike the real metal; the moments lower that metal by about 10 meV per Pd atom) and rhombohedral Bi.", "Our list of phases has no other structure of this formula, so none was compared."], "values": {"formation_energy_eV_per_atom": -0.19, "energy_above_hull_meV_per_atom": 37, "cohesive_energy_eV_per_atom": 3.6, "band_gap_eV": 0.0, "states_at_fermi_level_per_eV_per_atom": 0.41, "unenhanced_sommerfeld_coefficient_mJ_per_K2_per_mol_of_atoms": 0.98, "density_g_per_cm3": 11.47, "volume_Å3_per_atom": 25.22, "magnetic_order": "none", "formation_energy_with_spin_orbit_eV_per_atom": -0.122, "band_gap_with_spin_orbit_eV": 0.0, "states_at_fermi_level_with_spin_orbit_per_eV_per_atom": 0.45, "dimensions_of_bonding": 3, "is_polar": false, "nearest_neighbours_Å": {"Rh–Bi": 2.88, "Pd–Bi": 2.93}, "neighbours": {"Rh": "8 Bi at 2.88 Å [cube]", "Pd": "8 Bi at 2.93 Å [cube]", "Bi": "2 Rh at 2.88 Å, 2 Pd at 2.93 Å and 6 Bi (1 at 3.29, 4 at 3.35 and 1 at 3.46 Å)"}, "lowest_mixture_of_other_formulas": [{"formula": "PdBi2", "space_group": "Fm-3m", "share_of_atoms": 0.5, "formation_energy_eV_per_atom": -0.222, "structure_is_from": "Alexandria"}, {"formula": "RhBi2", "space_group": "P2_1/c", "share_of_atoms": 0.5, "formation_energy_eV_per_atom": -0.232, "structure_is_from": "the Materials Project"}], "energy_above_that_mixture_meV_per_atom": 37}, "structure": {"cell": {"a": 4.737, "c": 6.742}, "sites": [["Rh", "1a", 0, 0, 0], ["Pd", "1d", 0.5, 0.5, 0.5], ["Bi", "4i", 0, 0.5, 0.2438]], "relaxed_in": "r²SCAN+rVV10", "before_relaxation": {"source": "a calculated one from the Alexandria database", "space_group": "P4/mmm", "cell": {"a": 4.798, "c": 6.805}, "sites": [["Rh", "1a", 0, 0, 0], ["Pd", "1d", 0.5, 0.5, 0.5], ["Bi", "4i", 0, 0.5, 0.2446]]}}, "notes_on_the_results": {"notes": ["The PdBi₂ in the mixture lies 8 meV per atom below a measured form, which is in space group C2/m (COD 9012855).", "The relaxed crystal is itself among the listed phases, one from Alexandria.", "No lower state came from starting with parallel or opposed spins."], "on_the_method": {"known_error": "On compounds with a large volume per atom in our tests, it missed measured formation enthalpies by 0.06 eV per atom and volumes by 1.7% on average. Its competing phases and elements may have used any of our builds. Put on one zero, their energies agreed within 0.13 meV per atom in nine of ten, but about one magnetic run in fifty ended in another state."}}, "run_times": {"relaxation_and_ground_state": ["The learned potential PET-MAD, first guess at the structure, which DFT may not use (6 atoms): 15 s on 4 vCPUs (AMD EPYC).", "r²SCAN+rVV10 single point, 10 runs: from 9 s (6 atoms, 64 k-points, spin-polarised) to 20 s (12 atoms, 108 k-points, spin-polarised, light settings) on 4 vCPUs (AMD EPYC), summing to 2.2 min.", "r²SCAN+rVV10 single point (12 atoms, 108 k-points, spin-polarised, light settings): 8 s on 16 vCPUs (AMD EPYC).", "r²SCAN+rVV10 relaxation (6 atoms, 256 k-points, 5 steps): 15 s on 4 vCPUs (AMD EPYC).", "r²SCAN+rVV10 single point with band energies (6 atoms, 294 k-points, bands at 157 k-points): 7 s on 16 vCPUs (AMD EPYC).", "r²SCAN+rVV10 single point with density of states (6 atoms, 108 k-points, 864-point k-mesh for the density of states): 11 s on 4 vCPUs (AMD EPYC).", "r²SCAN+rVV10+SOC single point with density of states (6 atoms, 108 k-points, 864-point k-mesh for the density of states): 15 s on 16 vCPUs (AMD EPYC).", "Together these used 20 vCPU-minutes."]}}